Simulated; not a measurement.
{"formula": "ErAu2", "space_group": "I4/mmm", "property": "relaxed structure and ground state", "method": {"name": "SCAN", "program": "VASP 6.6.1", "in_general": "The crystal is relaxed with density functional theory in VASP, a plane-wave PAW code, using SCAN, a meta-GGA functional, with spin. DFT starts from a learned potential's guess (PET-MAD or PET-OMat) where that lies near the starting structure, and from the starting structure too where the guess goes far. A few collinear magnetic orders are tried wherever a moment survives, and the relaxation keeps the starting symmetry unless such an order lowers it. All this is at 0 K, for perfectly ordered crystals, without zero-point energy, spin–orbit coupling, a Hubbard U or long-range dispersion forces. VASP gives the energies, forces and stresses, and our own optimiser moves the atoms and the cell, with the stress corrected for the finite cutoff.", "caveats": ["Holding 4f in the core can leave false steps in formation energy against La and Lu, which keep it in the valence. We haven't measured them in SCAN. A frozen 4f shell overstates the lanthanides' contraction. In our r²SCAN tests against measured cells, insulators' volumes were typically 2% too large with Pr or Nd and 1 to 2% too small with Dy to Tm, against 0.5% too large with Y, La or Lu.", "Our PAW files hold the 4f electrons of Er in the core, as those of a trivalent ion, so its 4f moments and levels are left out unless a method treats that shell by name."]}, "notes": ["Er is calculated as trivalent, with its 4f electrons held in the core, so their moment and levels are left out.", "Holding 4f in the core can leave false steps in formation energy against La and Lu, which keep it in the valence. We haven't measured them in SCAN. A frozen 4f shell overstates the lanthanides' contraction. In our r²SCAN tests against measured cells, insulators' volumes were typically 2% too large with Pr or Nd and 1 to 2% too small with Dy to Tm, against 0.5% too large with Y, La or Lu."], "structure": {"cell": {"a": 3.658, "c": 8.85}, "sites": [["Er", "2a", 0, 0, 0], ["Au", "4e", 0, 0, 0.3353]], "relaxed_in": "SCAN", "starting_structure": "a measured one from the Crystallography Open Database", "before_relaxation": {"space_group": "I4/mmm", "cell": {"a": 3.662, "c": 8.92}, "sites": [["Er", "2a", 0, 0, 0], ["Au", "4e", 0, 0, 0.333]]}}, "values": {"volume_Å3_per_atom": 19.73, "density_g_per_cm3": 15.74, "formation_energy_eV_per_atom": -1.08, "band_gap_eV": 0.0, "magnetic_order_without_4f_moments": "none"}, "measured": ["Measured at an unlisted temperature: a = 3.662 Å and c = 8.920 Å (Atoji, The Journal of Chemical Physics, 1972; COD 1510393). The relaxed volume is 1.0% smaller. In the measured cell, the relaxed fractional coordinates put every atom within 0.03 Å of its measured place."], "notes_on_the_results": {"notes": ["Relaxed ErAu₂: space group I4/mmm, 3 atoms in the primitive cell, 19.73 Å³ per atom, 15.74 g/cm³", "Neighbours: Er has 10 Au at 2.97 Å and 4 Er at 3.66 Å. Au has 5 Au (1 at 2.92 and 4 at 2.99 Å) and 5 Er at 2.97 Å.", "Formation energy: −1.080 eV per atom, from hcp Er (space group P6_3/mmc, with weak ferromagnetic 5d moments in SCAN) and fcc Au (space group Fm-3m).", "Magnetism: no moments. No lower state came from starting with parallel spins. Er's 4f moment is left out, since its 4f electrons are held in the core.", "Band gap (SCAN): none, so it is a metal. The density of states at the Fermi level, averaged over about 0.1 eV, is 0.30 per eV per atom."]}, "run_times": {"this_calculation": ["VASP, SCAN single point, 3 runs (3 atoms, light settings): from 23 s (400 k-points) to 65 s (400 k-points, spin-polarised) on 4 vCPUs (Intel Xeon), summing to 1.9 min.", "The learned potential PET-OMat, finite-difference Hessian to precondition DFT's relaxation, 2 runs (3 atoms): 9 to 11 s each on 4 vCPUs (Intel Xeon).", "VASP, SCAN relaxation (3 atoms, 400 k-points, 3 steps): 1.8 min on 4 vCPUs (Intel Xeon).", "VASP, SCAN relaxation (3 atoms, 1,944 k-points, 3 steps): 2.4 min on 16 vCPUs (Intel Xeon).", "VASP, SCAN single point with band energies (3 atoms, 864 k-points, bands at 172 k-points): 1.9 min on 4 vCPUs (Intel Xeon).", "Together these used 62 vCPU-minutes."]}}